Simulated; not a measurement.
{"formula": "TiSe2", "space_group": "P-3m1", "property": "dilute substitutional solute", "of": {"solute": "Cu"}, "method": {"name": "r²SCAN+rVV10 supercell, relaxed in a fixed cell and corrected for its strain", "program": "dft", "known_error": "In pure non-magnetic metals, plain r²SCAN missed 22 measured heats of solution by 0.13 eV on average and up to 0.5, 32 changes of volume by 0.6 Å³ and up to 3.8, with transition metals' the worst, and 18 bindings with a vacancy by 0.07 eV and up to 0.2, and all three heats at saturation were 0.3 to 0.7 eV too high; no compound was checked."}, "notes": ["One atom of Cu took the place of one of Ti or Se in a supercell of 54 atoms that repeats every 10.6 Å, and the atoms were relaxed in the fixed cell. Each of two unlike sites was calculated."], "caution": "The crystal's structure or ground state is in some doubt; see the notes after the results.", "structure": {"cell": {"a": 3.543, "c": 6.083}, "sites": [["Ti", "1a", 0, 0, 0], ["Se", "2d", "1/3", "2/3", 0.2501]], "relaxed_in": "r²SCAN+rVV10", "starting_structure": "a measured one from the Crystallography Open Database"}, "values": {"replaces": "Ti", "heat_of_solution_from_its_element_eV": 0.73, "chemical_potential_of_the_replaced_atom_for_that_heat_from_its_element_eV": -3.91, "heat_of_solution_at_saturation_eV": 1.17, "change_of_volume_Å3_per_solute_atom": -1.9, "solute_moment_μB": 0.3}, "ground_state": {"method": "r²SCAN+rVV10", "program": "dft", "energy_above_hull_meV_per_atom": 0, "magnetic_order": "none"}, "notes_on_the_results": {"notes": ["Its heat of solution on Ti is 0.73 eV, counted from fcc Cu (space group Fm-3m). That is for the growth of the host that favours the solute most, with a chemical potential, counted from the element at 0 K, of −3.91 eV for Ti, in equilibrium with elemental Se. The heat would be 2.08 eV on Se, in the growth that favours each. So those differences needn't be site preferences. The Cu prefers the site of Ti to that of Se by 2.22 eV where the host is grown poorest in Ti, and the site of Se to that of Ti by 0.38 eV where it is poorest in Se. At saturation the heat on Ti is 1.17 eV, with chemical potentials, counted from the elements at 0 K, of −0.32 eV for Cu and −3.79 eV for Ti, in equilibrium with solid CuSe₂ from the Materials Project. The higher the heat at saturation, the less dissolves.", "With the Cu on Ti, relaxing moves the nearest atoms: 6 Se by 0.01 Å inwards. The Cu stays on the site, and as nearest neighbours has 6 Se at 2.54 Å. By the cell's stress and the host's bulk modulus, each atom of Cu would shrink the crystal by 1.9 Å³, or 9% of a mean atom's volume. The Cu has a moment of 0.35 μB. A real solute's may fluctuate or be screened, which this calculation can't show, and its size and heat depend on it. The cell has a net moment of 1.41 μB, along the solute's.", "On Se the Cu would change the volume by −4.6 Å³, has next to no moment, and has 3 Ti at 2.73 Å.", "No site between the atoms was calculated. Each cell was relaxed again after the Cu had been pushed 0.3 Å off its place, so that no symmetry could hold it. That gained no more than 0.02 eV. A lower form may still have been missed. Zero-point motion and the entropy of vibrations are left out.", "The remaining notes are on the crystal's structure and ground state.", "Only estimates put some other structures of this formula higher, so one may still be lower. They rest on stored DFT results in the DFT code's r²SCAN, shifted by a fit to the scale of the DFT code's r²SCAN+rVV10. Only the shift depends on structures that a learned potential relaxed."]}, "run_times": {"this_property": ["Choice of a supercell: 3 s on 16 vCPUs (AMD EPYC).", "r²SCAN+rVV10 single point, 7 runs: from 16 s (3 atoms, 2,592 k-points) to 2.5 min (54 atoms, 144 k-points) on 16 vCPUs (AMD EPYC), summing to 8.1 min.", "r²SCAN+rVV10 relaxation in a fixed cell, 7 runs (54 atoms, 18 k-points): from 34 s (4 steps) to 4.4 min (spin-polarised, 5 steps) on 16 vCPUs (AMD EPYC), summing to 11 min.", "Together these used 5.2 vCPU-hours.", "Its runs, timed or not, include those on the perfect crystal, but not any shared ones behind its elements' energies and its competing phases."]}}